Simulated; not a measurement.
{"formula": "Cs2KInCl6", "space_group": "Fm-3m", "property": "band gap under pressure", "method": {"name": "r²SCAN+rVV10, from cells of slightly less and more volume with the shape and atoms relaxed, at 0 K", "program": "dft", "known_error": "In our tests of r²SCAN on nine mostly stiff crystals without moments, the gap's dE/d ln V was on average 1.0 eV from the measured one and its dE/dP 7 meV per GPa, though a soft crystal's error per GPa can be many times that."}, "notes": ["The remaining notes are on the crystal's structure and ground state.", "The gap of a halide in r²SCAN+rVV10 is typically 25 to 35% too narrow, by our tests."], "structure": {"cell": {"a": 10.859}, "sites": [["Cs", "8c", 0.25, 0.25, 0.25], ["K", "4a", 0, 0, 0], ["In", "4b", 0.5, 0.5, 0.5], ["Cl", "24e", 0.2688, 0, 0]], "relaxed_in": "r²SCAN+rVV10", "starting_structure": "a calculated one from the Materials Project"}, "values": {"gap_slope_with_pressure_meV_per_GPa": 152, "gap_slope_with_log_volume_eV": -3.43, "least_direct_gap_slope_with_log_volume_eV": -3.43, "hydrostatic_bulk_modulus_GPa": 22.5}, "ground_state": {"method": "r²SCAN+rVV10", "program": "dft", "energy_above_hull_meV_per_atom": 0, "band_gap_eV": 4.37, "magnetic_order": "none"}, "notes_on_the_results": {"notes": ["With 2% less and more volume (steps of 0.02 in ln V), and the shape and atoms relaxed, the pressure changes by +0.47 and −0.43 GPa, which is a bulk modulus of 22.5 GPa.", "The r²SCAN+rVV10 gap changes by +70 meV when squeezed and by −67 meV when stretched, so dE/d ln V is −3.43 eV and dE/dP is 151.9 meV per GPa.", "The gap stays direct, so the least direct gap has nearly the same slope."]}, "run_times": {"this_property": ["r²SCAN+rVV10 relaxation in a fixed cell, 3 runs (10 atoms, 5×5×5 k-mesh): from 6 s (3 steps) to 7 s (1 step) on 16 vCPUs (Intel Xeon), summing to 19 s.", "r²SCAN+rVV10 single point with band energies, 3 runs (10 atoms, 3×3×3 k-mesh, bands at 8 k-points): 9 s each on 4 vCPUs (Intel Xeon), summing to 27 s.", "Together these used 6.9 vCPU-minutes."]}}